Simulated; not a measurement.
{"formula": "AlSb", "space_group": "F-43m", "property": "the elastic constants, and the bulk, shear and Young's moduli", "method": {"name": "small strains, starting from the crystal as relaxed in vdW-DF2", "program": "VASP 6.6.1", "run_in": "vdW-DF2", "as_run": ["VASP strained the relaxed crystal, in vdW-DF2."], "in_general": "The cell is strained slightly along each independent direction, its atoms are relaxed, and the elastic constants are read from the stresses, in the ground state's own method and magnetic order. The moduli are Hill's means for a dense polycrystal at 0 K. They say how a perfect crystal gives at first, and nothing of when it yields or breaks. Our DFT code, VASP or ABINIT gives the forces and stresses, and our own scripts fit the constants to them. Outside our DFT code they also relax the atoms, and they correct VASP's stress for its cutoff."}, "notes": ["VASP strained the relaxed crystal, in vdW-DF2."], "values": {"bulk_modulus_in_GPa": 41, "shear_modulus_in_GPa": 27, "Young's_modulus_in_GPa": 67}, "structure": {"cell": {"a": 6.35}, "sites": [["Al", "4a", 0, 0, 0], ["Sb", "4c", 0.25, 0.25, 0.25]], "relaxed_in": "vdW-DF2", "starting_structure": "a measured one from the Crystallography Open Database"}, "notes_on_the_results": {"notes": ["Elastic constants in GPa (atoms relaxed under strains of about 1%): C₁₁ = 67.1, C₁₂ = 28.0, C₄₄ = 34.5.", "A polycrystal, by Hill's mean: bulk modulus 41.0 GPa, shear modulus 27.5 GPa, Young's modulus 67.4 GPa, Poisson's ratio 0.23."]}, "run_times": {"this_calculation": ["The learned potential PET-OMat, finite-difference Hessian to precondition DFT's relaxation, 2 runs (2 atoms): 9 s each on 4 vCPUs (AMD EPYC).", "VASP, vdW-DF2 relaxation in a fixed cell for the elastic constants, 2 runs (2 atoms, 9×9×9 k-mesh, 2 steps): 49 to 50 s each on 16 vCPUs (AMD EPYC).", "Together these used 28 vCPU-minutes."]}}